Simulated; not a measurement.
{"formula": "FeAs4", "space_group": "C2/c", "property": "orbital make-up of the electronic states", "method": {"name": "r²SCAN, with Löwdin's projections of the states", "program": "our DFT code", "known_error": "In our tests on 61 crystals, our DFT code and VASP agreed within 0.05 eV on a centre and 1 point on a share nine times in ten, but another choice of orbitals often changes a share by 10 to 60% of itself, and typically moves a centre by 0.1 eV, or by 0.3 for an early metal's d and 0.7 for a metal's p."}, "notes": ["Our DFT code projects the states on free atoms' orbitals, made orthogonal by Löwdin's method, and our own script averages over energy, so counts and shares are approximate.", "A shell's centre is the mean energy of the middle 80% of its filled states, over all its element's atoms, and its marks are the means around their 10% and 90% points. Its count includes its share of the bonds, so a formally empty shell has one too.", "Energies are from the valence-band top, and states are counted down to −12 eV, or −17 for As 4s and As 4p. A shell may have gaps between its marks, so its centre is a mean and needn't be a level. Weight in a distant band can pull a mark far out, and the centre too.", "The shares of the highest filled and the lowest empty state are means over any states that are degenerate with them. Those within 0.3 eV can differ, since a flatter band nearby can outweigh that state.", "The rest of the states lies in shells that aren't named, such as most elements' outer s, or in no orbital, as between the atoms. Most metals' empty p shells aren't projected on, so their neighbours' counts and shares take in part of that weight.", "The remaining notes are on the crystal's structure and ground state.", "r²SCAN puts the magnetic metals Cr, Fe and Co too low in energy beside many of their compounds, so one that has been made can seem unstable, most of all where that element is among its competing phases."], "caution": "The crystal's structure or ground state is in some doubt; see the notes after the results.", "values": {"filled_shells": {"Fe 3d": {"electrons_per_atom": 7.0, "centre_eV": -1.34, "lower_mark_eV": -3.6, "upper_mark_eV": -0.4}, "As 4s": {"electrons_per_atom": 1.7, "centre_eV": -11.17, "lower_mark_eV": -14.3, "upper_mark_eV": -6.0}, "As 4p": {"electrons_per_atom": 3.3, "centre_eV": -3.83, "lower_mark_eV": -9.1, "upper_mark_eV": -1.2}}, "shares_within_0.3_eV_of_the_valence_band_top_percent": {"Fe 3d": 65, "As 4p": 31, "As 4s": 2, "the rest": 3}, "shares_within_0.3_eV_of_the_conduction_band_bottom_percent": {"Fe 3d": 64, "As 4p": 17, "As 4s": 16, "the rest": 2}, "shares_of_the_highest_filled_state_percent": {"As 4p": 49, "Fe 3d": 45, "As 4s": 3, "the rest": 3}, "shares_of_the_lowest_empty_state_percent": {"Fe 3d": 76, "As 4s": 16, "As 4p": 7, "the rest": 1}}, "structure": {"cell": {"a": 5.477, "b": 11.108, "c": 11.899, "beta": 92.05}, "sites": [["Fe", "4c", 0.25, 0.25, 0], ["Fe", "4e", 0, 0.5808, 0.25], ["As", "8f", 0.0348, 0.4027, 0.553], ["As", "8f", 0.0575, 0.107, 0.5224], ["As", "8f", 0.2034, 0.2302, 0.2029], ["As", "8f", 0.2059, 0.0671, 0.7178]], "relaxed_in": "r²SCAN", "starting_structure": "a guess, made by putting other elements into another crystal's structure, and relaxing or resizing it with learned potentials"}, "ground_state": {"method": "r²SCAN", "program": "our DFT code", "energy_above_hull_meV_per_atom": 17, "magnetic_order": "none"}, "notes_on_the_results": {"notes": ["The remaining notes are on the crystal's structure and ground state.", "In r²SCAN, a gap as narrow as this crystal's is often half the real one, or less."]}, "run_times": {"this_property": ["Our DFT code, r²SCAN single point with density of states (20 atoms, 108 k-points, 605-point k-mesh for the density of states): 48 s on 16 vCPUs (AMD EPYC)."]}}